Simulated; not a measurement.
{"formula": "MgTe", "space_group": "P6_3mc", "property": "barrier to an ion's migration", "of": {"ion": "Mg", "charge": 2, "mechanism": "interstitial", "path": "the easiest that leads in all three directions"}, "method": {"name": "r²SCAN+rVV10 in a supercell, on paths from nudged elastic bands in the learned potential PET-MAD", "program": "The DFT code, with UPET 0.3.1 and ASE 3.30 for the paths", "known_error": "For insulators' own interstitials we have compared only four barriers with measurements, and plain r²SCAN was 0.2 to 0.4 eV too low for F in three fluorites, and 0.06 for Ag in AgBr."}, "notes": ["The barrier is the least energy, above the lowest form of one isolated interstitial, at which the hops that were found join into one network in three directions. The energy to make the interstitial, its binding to other defects, and zero-point motion are left out.", "The supercell has 48 atoms and repeats every 11.8 Å, with the crystal's lattice held. The interstitial is made by adding Mg²⁺, against a uniform background charge, so no polaron goes with it.", "Fixed settings of the search for hops, unless a run says otherwise: BFGS relaxes the defect's forms to 0.015 eV/Å or for 150 steps, whichever comes first. A band starts with 5 to 9 images between its ends, and has springs of 1 eV/Å² and the improved tangent. FIRE moves it to 0.3 eV/Å or for 25 steps, and then, with its top image climbing and looser limits for the others, to 0.04 eV/Å or for 80 steps. A band that passes a resting place is split there. A top image that hasn't settled is then moved on its own, by BFGS. A hop is given up if its ends relax to other places, if over 0.12 eV/Å is left on its top image, or if an atom jumps over 2.2 Å between images. In a larger cell BFGS relaxes each form and saddle to 0.01 eV/Å or for 110 steps, with a saddle kept from moving along its band. Any band still running 120 minutes into the search is stopped, and so is any relaxation at 180 minutes.", "Fixed settings of DFT's correction of a hop: it takes up to 10 quasi-Newton steps, which start from the potential's force constants and move no atom over 0.2 Å. They end once the next is predicted to change the energy by under 0.02 eV, or 0.06 after the last that is allowed, and that change is added. A saddle whose first forces reach 0.15 eV/Å (rms) is also tested by a step off it.", "The values leave out spin–orbit coupling.", "The remaining notes are on the crystal's structure and ground state.", "The gap in r²SCAN+rVV10 is typically 20 to 30% too narrow, by our tests.", "With spin–orbit coupling a gap in r²SCAN+rVV10 is usually too narrow, so it needn't be nearer the real one than the gap without."], "caution": "Some of these results are doubtful; see the notes after them.", "values": {"barrier_in_all_three_directions_eV": 0.7, "hops_calculated_in_DFT": [{"between": "form B and form C", "atoms_move_by_Å": [2.55, 0.79], "saddle_above_the_lowest_form_eV": 0.54}, {"between": "form A and form A", "length_Å": 3.71, "direction": "along c", "saddle_above_the_lowest_form_eV": 0.7}, {"between": "form A and form C", "length_Å": 2.64, "saddle_above_the_lowest_form_eV": 0.74}, {"between": "form A and form B", "atoms_move_by_Å": [2.79, 2.55], "saddle_above_the_lowest_form_eV": 0.87}], "energy_above_the_lowest_form_eV": {"form A": 0.0, "form B": 0.2, "form C": 0.45}, "neighbours_of_the_moving_ion": {"at_the_limiting_saddle": "3 Te at 2.69 Å and 3 Mg at 3.06 Å", "nearest_other_atom_there": "Mg at 4.12 Å", "nearest_Te_there_had_they_not_moved": "2.65 Å"}, "by_the_learned_potential_alone": {"barrier_in_all_three_directions_without_size_correction_eV": null, "energies_along_the_limiting_hop_without_size_correction_eV": [0.0, 0.17, 0.49, 0.74, 0.82, 0.65, 0.36, 0.11, 0.0], "limiting_hop_bows_by_Å": 0.0}}, "structure": {"cell": {"a": 4.559, "c": 7.426}, "sites": [["Mg", "2b", "1/3", "2/3", 0], ["Te", "2b", "1/3", "2/3", 0.3762]], "relaxed_in": "r²SCAN+rVV10", "starting_structure": "a measured one from the Crystallography Open Database"}, "ground_state": {"method": "r²SCAN+rVV10", "program": "dft", "energy_above_hull_meV_per_atom": 0, "magnetic_order": "none"}, "notes_on_the_results": {"notes": ["The potential's own values, the hops' lengths and the neighbours at the saddle come from structures that the learned potential PET-MAD relaxed and DFT didn't. The potential was trained on r²SCAN, and has no notion of charge.", "As the potential relaxes it in this supercell, without DFT, the interstitial can rest in several forms. Form A is at (0.00, 0.00, 0.15), with 6 Te at 2.98 to 3.23 Å and 3 Mg at 3.18 Å. Form B, which is 0.22 eV higher, is a pair of Mg atoms 3.50 Å apart, in place of one on a site of Mg. Form C, which is 0.49 eV higher, is at (0.67, 0.33, 0.20), with 4 Te at 2.65 to 2.80 Å and 4 Mg at 2.81 to 3.24 Å.", "For the limiting saddle, the other forms and 2 of the other saddles, DFT's energy is that of a structure which the potential relaxed and DFT didn't, since DFT's forces on it were already small. The path also needs 1 other kind of hop, with a lower saddle, which this calculation left to the potential.", "The barrier isn't corrected for the strain between the defect and its periodic copies, which is often worth 0.1 eV. The potential's correction, from a cell of 192 atoms (19.7 Å), wasn't applied, since its energies, on structures that it relaxed and DFT didn't, shift there against each other by up to 0.41 eV, which is more than strain would explain, so the cell's size may matter more than usual.", "On the potential's interstitial and saddle, r²SCAN+rVV10 found forces of 0.06 eV/Å (rms). Relaxing the interstitial in r²SCAN+rVV10 moved atoms by up to 0.06 Å. That took 1 step for the interstitial.", "The easiest path, which crosses the crystal in the ab plane, takes 0.54 eV, by a calculation that rests partly on structures which only the potential relaxed.", "The potential's own barrier has no value, since the top of a hop that may decide the barrier changes from 0.95 to 0.54 eV between supercells of 48 and 192 atoms. Taken as they stand, its energies give 0.82 eV in this supercell.", "In the supercell the potential has 0.60 eV for the saddle that limits its own easiest path, and on the same structures, with no atom moved, a second potential, PET-OMat, has 0.83 eV.", "The search follows a limited number of forms and hops, and can miss a lower path. Of 10 candidate hops, 7 were followed to a saddle, and 2 of those proved to be several hops in a row."]}, "run_times": {"this_property": ["The learned potential PET-MAD, relaxations and nudged elastic bands for an interstitial's hops (49 atoms, at least 7 paths, minima and saddles relaxed again with 193 atoms): 2.1 min on 16 vCPUs (Intel Xeon).", "The learned potential PET-MAD, finite-difference Hessian to precondition DFT's steps, 7 runs (49 atoms): 31 to 39 s each on 4 vCPUs (AMD EPYC), summing to 4.0 min.", "r²SCAN+rVV10 single point, 9 runs (49 atoms, 1 k-point, charged cell): 89 s to 3.4 min each on 4 vCPUs (AMD EPYC), summing to 19 min.", "Together these used 2.1 vCPU-hours."]}}